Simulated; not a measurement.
{"formula": "Cs2Ca2NpS6", "space_group": "C2/m", "property": "refractive index and optical absorption", "method": {"name": "r²SCAN+rVV10 by independent particles, moved to HSE06's gap, without excitons, local fields, phonons or spin–orbit coupling", "program": "dft", "known_error": "We have no test on magnets, and in our tests on 54 other crystals with direct gaps over 1.2 eV, it missed the refractive index measured below the gap by 3% on average."}, "notes": ["In a magnet one shift for all transitions is crude, and those within an ion's own shell, which colour many such crystals, are missing. With Np, spin–orbit coupling could lower the edge by anything from almost nothing to about 1.2 eV, and no value from this spectrum is corrected for that. If p, d or f levels of Np form a band edge, spin–orbit coupling mixes them, which can brighten a weak or forbidden transition, though not one that parity forbids, and can shrink the spread between polarisations. r²SCAN+rVV10 misplaces the f levels of Np, so the transitions from or to them are unreliable.", "Spin–orbit coupling, which is left out, splits a partly filled f shell, and may change the gap and this spectrum markedly.", "The onsets share the error of HSE06's gap. We have no test on such magnets, and in our tests on four magnetic dioxides of actinides HSE06 missed the measured gap by 0.3 eV on average.", "The remaining notes are on the crystal's structure and ground state.", "A partly filled 5f shell has several states in r²SCAN, and a calculation can end in one that is up to 0.1 eV per atom above the lowest, with another gap and another ranking of the magnetic orders.", "The ground state's moments on neptunium are the spins alone, without the orbital moments that spin–orbit coupling brings. The real moments on neptunium, and their order, may be quite different, or they may vanish.", "r²SCAN puts the filled 5f levels of neptunium too high and the empty ones too low, so the real gap may be much wider than r²SCAN's.", "r²SCAN+rVV10 can choose the wrong magnetic order, or give one to a crystal that really has none."], "values": {"refractive_index_at_long_wavelengths": 2.28, "electronic_permittivity": 5.19, "refractive_index_at_589_nm": 2.96, "refractive_index_at_589_nm_by_polarisation": {"at 6° from c": 2.62, "at 24° from a": 3.0, "at 20° from b": 3.24}, "birefringence_at_long_wavelengths": 0.112, "birefringence_at_589_nm": 0.619, "abbe_number": null, "onset_of_direct_absorption_at_1_per_μm_eV": 2.02, "onset_above_band_gap_eV": 0.14, "onset_of_direct_absorption_at_10_per_μm_eV": 2.18, "direct_absorption_at_589_nm_per_μm": 2.5, "efficiency_of_an_ideal_solar_cell_0.5_μm_thick_by_direct_absorption_percent": 21.3}, "structure": {"cell": {"a": 6.978, "b": 11.98, "c": 8.471, "beta": 107.06}, "sites": [["Cs", "4g", 0, 0.1743, 0], ["Ca", "4h", 0, 0.3338, 0.5], ["Np", "2c", 0, 0, 0.5], ["S", "4i", 0.2387, 0, 0.3215], ["S", "8j", 0.2157, 0.1519, 0.6797]], "relaxed_in": "r²SCAN+rVV10", "starting_structure": "a calculated one from the Alexandria database"}, "ground_state": {"method": "r²SCAN+rVV10", "program": "dft", "energy_above_hull_meV_per_atom": 90, "magnetic_order": "antiferromagnetic"}, "notes_on_the_results": {"notes": ["Every transition is moved up by 0.49 eV, which makes the least direct gap 1.89 eV, as in HSE06. That is also its band gap, to within 0.02 eV.", "The transition across r²SCAN+rVV10's least direct gap is weak: its Kane energy 2|p|²/m is 0.02 eV, as a mean over polarisations. The first transition at that point whose mean Kane energy is 1 eV or more lies 2.20 eV higher.", "Some polarisation reaches 1 per μm at 1.95 eV, and at 2.08 eV all of them do, a spread of 0.12 eV. The first polarisation lies at 44° from c and the last at 35° from a, 71° apart.", "Up to 9 eV, the mean ε₂, smoothed by 0.1 eV, has 5 peaks, of which the lowest in energy and the most prominent are 3.8 at 2.4 eV, 3.6 at 3.5 eV, 6.1 at 4.2 eV and 5.4 at 8.1 eV.", "Light of 589 nm lies above the direct gap, so the index there is the real part of a complex one, which we haven't tested and which can change fast with the wavelength. The mean index doesn't rise from 656 nm to 486, where it is 2.62 and 2.34, so it has no Abbe number.", "Sunlight (AM1.5G) offers 17.6 mA/cm² above the band gap of 1.87 eV, of which a film 500 nm thick on a mirror, with no reflection at its front, absorbs 14.7. With only the radiative loss of a perfect absorber with that gap, a film's efficiency would be 21.3%."]}, "run_times": {"this_property": ["HSE06 single point with band energies (22 atoms, 12 k-points, bands at 6 k-points, spin-polarised): 15 min on 32 vCPUs (Intel Xeon).", "PBEsol+U single point, 2 runs (22 atoms, 6 k-points, spin-polarised): 28 to 30 s each on 4 vCPUs (Intel Xeon).", "PBEsol+U search for the lowest filling of the orbitals (22 atoms, 6 k-points, spin-polarised, light settings): 24 s on 4 vCPUs (Intel Xeon).", "HSE06 single point (22 atoms, 12 k-points, spin-polarised): 6.8 min on 32 vCPUs (Intel Xeon).", "r²SCAN+rVV10 single point with independent-particle optics, 2 runs (22 atoms, 64 k-points, spin-polarised): 1.8 min (1 k-point for the optics, 79 empty bands) and 60 min (162 empty bands, k·p interpolation between the k-points) on 16 vCPUs (Intel Xeon).", "Together these used 28 vCPU-hours."]}}